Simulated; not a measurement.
{"formula": "Au2Ga2Sn", "space_group": "P6_3/mmc", "property": "Mössbauer parameters", "of": {"nucleus": "119Sn"}, "method": {"name": "r²SCAN", "program": "dft", "known_error": "In our tests its isomer shifts missed 27 measured ones by 0.12 mm/s on average, and its splittings were typically a quarter off, and too large for tin(II)."}, "notes": ["The parameters are for atoms at rest. Velocities are for the γ ray of 23.87 keV. The splitting has the sign of eQVzz, for the excited level's tabulated quadrupole moment Q of −132 mb (Stone, IAEA, INDC(NDS)-0833, 2021).", "The isomer shift is against CaSnO₃ or SnO₂, from the density at the nucleus by a straight line that is fitted to the measured shifts of 27 sites. How well it ranks similar crystals hasn't been tested.", "Spin–orbit coupling is left out, which can move the gradients at and beside Au and Sn. In our tests it moved some heavy elements' by next to nothing, and Bi's in Bi₂Se₃ by over half."], "values": {"sites": {"Sn": {"isomer_shift_mm_per_s": 2.24, "quadrupole_splitting_mm_per_s": -0.77, "Vzz_1e21_V_per_m2": 9.29, "asymmetry": 0, "Vzz_axis": "along c"}}}, "structure": {"cell": {"a": 4.28, "c": 12.853}, "sites": [["Au", "4f", "1/3", "2/3", 0.1368], ["Ga", "4f", "1/3", "2/3", 0.5652], ["Sn", "2b", 0, 0, 0.25]], "relaxed_in": "r²SCAN", "starting_structure": "a calculated one, made by putting other elements into a structure from the Materials Project or the Crystallography Open Database and relaxing it with the learned potential PET-OMat"}, "ground_state": {"method": "r²SCAN", "program": "dft", "energy_above_hull_meV_per_atom": 0, "magnetic_order": "none"}, "notes_on_the_results": {"notes": ["By Löwdin's projections, Sn's valence shell holds 1.59 s and 2.62 p electrons, of which the p orbital along the axis of Vzz holds 0.77 electrons, and the two across it 0.93 each on average. These counts move charge from anions to cations, so they compare only between sites with like neighbours, and to about 0.03 electron. In our tests an imbalance of under 0.2 electron followed the gradient poorly. In a few test crystals an s electron was worth about +3.6 mm/s of shift, and a p electron −0.4."]}, "run_times": {"this_property": ["r²SCAN single point with electric field gradients (10 atoms, 2,527 k-points): 12 s on 16 vCPUs (AMD EPYC).", "r²SCAN single point with electric field gradients (10 atoms, 1,125 k-points): 21 s on 4 vCPUs (AMD EPYC).", "r²SCAN single point (10 atoms, 576 k-points): 26 s on 4 vCPUs (AMD EPYC).", "Together these used 6.3 vCPU-minutes."]}}